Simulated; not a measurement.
{"material": "amorphous Mg₀.₆Ca₀.₄O₁ on 4H-SiC", "family": "amorphous insulators on GaN and silicon carbide", "design": {"channel": "4H-SiC", "host": "Mg", "guest": "Ca", "share": 0.4, "nitrogen": 0}, "what": "one periodic stack of amorphous Mg₀.₆Ca₀.₄O₁ and 4H-SiC(0001), with two interfaces", "formula": "Ca23Mg34C120H24O69Si120", "method": "Quenched from the melt with the learned potential PET-MAD, and partly relaxed in r²SCAN with the channel's inner planes held. The barriers use this stack's line-up, HSE06 edges for the channel, and dielectric-dependent PBE0 edges for the vibrating glass. The channel is two mirrored halves, whose backs are capped with hydrogen and face each other across a gap.", "check_against_measurements": {"summary": "Barriers for holes were compared with 18 photoemission values from three groups, mostly of simple oxides on GaN. A change of insulator within one group's values was 0.63 eV off, against 1.03 eV for predicting no change, but among the metal oxides alone it was hardly better than predicting no change. Barriers for electrons failed the same check (1.6 eV off, no better than no change), and oxynitrides, the interface's own dipole and the other properties are unchecked.", "properties": {"barrier for holes": {"bar": "missed, with an error in a change of 0.63 eV, where 0.5 was allowed and predicting no change gives 1.03", "least_change_taken_as_resolved": "0.65 eV"}}, "failed": {"barrier for electrons": "an error in a change of 1.63 eV, against a bar of 0.50 and 1.60 for predicting no change"}}, "known_limit": "Against 12 measured cases on GaN and SiC, ten of this method's conduction edges were within about 0.8 eV, as often high as low. MgO's was about 3 eV too low, and that of an oxide of Al and Ti 1.5 eV too high. So a change in the barrier for electrons between insulators was no better than predicting none.", "caveats": ["By our own rule, a cell is partly crystallised if its cations' strongest Bragg peak is over half a perfect crystal's. Glassy ones have 0.15 to 0.4 of it, and some lie between.", "The hybrid's gaps of these glasses can miss those of real films by about 2 eV either way. Silica's is 9.9 eV against a measured 8.9 (Afanas'ev and Stesmans, 2000), and MgO's barriers on GaN are 2.3 eV for holes and 0.1 for electrons, against a measured 1.2 and 2.8 (Supardan and colleagues, 2019)."], "why_null": "On GaN, this method put the conduction edge about 3 eV too low for MgO, and 1.5 eV too high for an oxide of Al and Ti, so it gives no barrier for electrons for insulators like those.", "quench_ps": 13.8, "partly_crystallised": false, "strongest_bragg_peak_of_the_cations": 0.187, "barriers_ev": {"electrons": null, "holes": 3.372}, "r2scan_gap_at_one_k_point_ev": 0.807, "largest_force_left_ev_angstrom": 0.061, "structure_from_learned_potential": {"lattice_angstrom": [[9.228, 5.328, 0.0], [-9.228, 5.328, 0.0], [0.0, 0.0, 48.821]], "sites_fractional": [["Si", 0.0051, 0.5066, 0.5608], ["Si", 0.1722, 0.8379, 0.5608], ["Si", 0.0045, 0.0031, 0.561], ["Si", 0.1702, 0.3375, 0.561], ["Si", 0.3344, 0.6711, 0.5608], ["Si", 0.3347, 0.1729, 0.562], ["Si", 0.4996, 0.5053, 0.5627], ["Si", 0.6736, 0.8406, 0.5622], ["Si", 0.5061, 0.0053, 0.5614], ["Si", 0.6672, 0.3395, 0.5622], ["Si", 0.8396, 0.6705, 0.5632], ["Si", 0.8362, 0.1723, 0.5607], ["C", 0.1698, 0.6711, 0.5475], ["C", 0.3381, 0.0066, 0.5488], ["C", 0.1694, 0.1709, 0.5481], ["C", 0.3356, 0.5038, 0.5484], ["C", 0.5047, 0.8371, 0.5487], ["C", 0.5009, 0.3395, 0.5493], ["C", 0.6703, 0.67, 0.5502], ["C", 0.8367, 0.0047, 0.5484], ["C", 0.67, 0.1732, 0.5486], ["C", 0.8358, 0.5038, 0.5488], ["C", 0.0027, 0.8354, 0.5486], ["C", 0.0037, 0.3382, 0.5484], ["Si", 0.167, 0.6674, 0.5094], ["Si", 0.3341, 0.0013, 0.51], ["Si", 0.1672, 0.1673, 0.5097], ["Si", 0.3339, 0.5003, 0.5098], ["Si", 0.5009, 0.834, 0.51], ["Si", 0.5, 0.3345, 0.5102], ["Si", 0.6672, 0.667, 0.5106], ["Si", 0.8335, 0.0005, 0.5098], ["Si", 0.6671, 0.1679, 0.5099], ["Si", 0.8336, 0.5008, 0.5101], ["Si", 0.0, 0.8332, 0.51], ["Si", 0.0006, 0.334, 0.5097], ["C", 0.1667, 0.5, 0.497], ["C", 0.3333, 0.8333, 0.497], ["C", 0.1667, 1.0, 0.497], ["C", 0.3333, 0.3333, 0.497], ["C", 0.5, 0.6667, 0.497], ["C", 0.5, 0.1667, 0.497], ["C", 0.6667, 0.5, 0.497], ["C", 0.8333, 0.8333, 0.497], ["C", 0.6667, 1.0, 0.497], ["C", 0.8333, 0.3333, 0.497], ["C", 0.0, 0.6667, 0.497], ["C", 0.0, 0.1667, 0.497], ["Si", 0.1667, 0.5, 0.4582], ["Si", 0.3333, 0.8333, 0.4582], ["Si", 0.1667, 1.0, 0.4582], ["Si", 0.3333, 0.3333, 0.4582], ["Si", 0.5, 0.6667, 0.4582], ["Si", 0.5, 0.1667, 0.4582], ["Si", 0.6667, 0.5, 0.4582], ["Si", 0.8333, 0.8333, 0.4582], ["Si", 0.6667, 1.0, 0.4582], ["Si", 0.8333, 0.3333, 0.4582], ["Si", 0.0, 0.6667, 0.4582], ["Si", 0.0, 0.1667, 0.4582], ["C", 0.1667, 0.6667, 0.4453], ["C", 0.3333, 0.0, 0.4453], ["C", 0.1667, 0.1667, 0.4453], ["C", 0.3333, 0.5, 0.4453], ["C", 0.5, 0.8333, 0.4453], ["C", 0.5, 0.3333, 0.4453], ["C", 0.6667, 0.6667, 0.4453], ["C", 0.8333, 0.0, 0.4453], ["C", 0.6667, 0.1667, 0.4453], ["C", 0.8333, 0.5, 0.4453], ["C", 0.0, 0.8333, 0.4453], ["C", 0.0, 0.3333, 0.4453], ["Si", 0.1667, 0.6667, 0.4066], ["Si", 0.3333, 0.0, 0.4066], ["Si", 0.1667, 0.1667, 0.4066], ["Si", 0.3333, 0.5, 0.4066], ["Si", 0.5, 0.8333, 0.4066], ["Si", 0.5, 0.3333, 0.4066], ["Si", 0.6667, 0.6667, 0.4066], ["Si", 0.8333, 0.0, 0.4066], ["Si", 0.6667, 0.1667, 0.4066], ["Si", 0.8333, 0.5, 0.4066], ["Si", 0.0, 0.8333, 0.4066], ["Si", 0.0, 0.3333, 0.4066], ["C", 1.0, 0.5, 0.3938], ["C", 0.1667, 0.8333, 0.3938], ["C", 0.0, 0.0, 0.3938], ["C", 0.1667, 0.3333, 0.3938], ["C", 0.3333, 0.6667, 0.3938], ["C", 0.3333, 0.1667, 0.3938], ["C", 0.5, 0.5, 0.3938], ["C", 0.6667, 0.8333, 0.3938], ["C", 0.5, 1.0, 0.3938], ["C", 0.6667, 0.3333, 0.3938], ["C", 0.8333, 0.6667, 0.3938], ["C", 0.8333, 0.1667, 0.3938], ["Si", 1.0, 0.5, 0.355], ["Si", 0.1667, 0.8333, 0.355], ["Si", 0.0, 0.0, 0.355], ["Si", 0.1667, 0.3333, 0.355], ["Si", 0.3333, 0.6667, 0.355], ["Si", 0.3333, 0.1667, 0.355], ["Si", 0.5, 0.5, 0.355], ["Si", 0.6667, 0.8333, 0.355], ["Si", 0.5, 1.0, 0.355], ["Si", 0.6667, 0.3333, 0.355], ["Si", 0.8333, 0.6667, 0.355], ["Si", 0.8333, 0.1667, 0.355], ["C", 0.1667, 0.6667, 0.3421], ["C", 0.3333, 0.0, 0.3421], ["C", 0.1667, 0.1667, 0.3421], ["C", 0.3333, 0.5, 0.3421], ["C", 0.5, 0.8333, 0.3421], ["C", 0.5, 0.3333, 0.3421], ["C", 0.6667, 0.6667, 0.3421], ["C", 0.8333, 0.0, 0.3421], ["C", 0.6667, 0.1667, 0.3421], ["C", 0.8333, 0.5, 0.3421], ["C", 0.0, 0.8333, 0.3421], ["C", 0.0, 0.3333, 0.3421], ["H", 0.1667, 0.6667, 0.3202], ["H", 0.3333, 0.0, 0.3202], ["H", 0.1667, 0.1667, 0.3202], ["H", 0.3333, 0.5, 0.3202], ["H", 0.5, 0.8333, 0.3202], ["H", 0.5, 0.3333, 0.3202], ["H", 0.6667, 0.6667, 0.3202], ["H", 0.8333, 0.0, 0.3202], ["H", 0.6667, 0.1667, 0.3202], ["H", 0.8333, 0.5, 0.3202], ["H", 0.0, 0.8333, 0.3202], ["H", 0.0, 0.3333, 0.3202], ["Si", 0.9971, 0.5006, 0.0002], ["Si", 0.164, 0.8323, 0.9995], ["Si", 0.0005, 0.0025, 0.0019], ["Si", 0.168, 0.3379, 0.9977], ["Si", 0.3314, 0.6659, 0.9999], ["Si", 0.3317, 0.1691, 0.0004], ["Si", 0.5044, 0.5064, 0.9992], ["Si", 0.6707, 0.8361, 0.0003], ["Si", 0.5001, 0.9997, 0.9988], ["Si", 0.6647, 0.3341, 0.9993], ["Si", 0.8332, 0.6708, 0.0004], ["Si", 0.8327, 0.1681, 0.9978], ["C", 0.165, 0.667, 0.0128], ["C", 0.3326, 0.0005, 0.012], ["C", 0.1681, 0.1724, 0.0129], ["C", 0.334, 0.5009, 0.0123], ["C", 0.4995, 0.8337, 0.0122], ["C", 0.4994, 0.3354, 0.0124], ["C", 0.6677, 0.6693, 0.0136], ["C", 0.834, 0.0045, 0.0132], ["C", 0.6662, 0.1672, 0.012], ["C", 0.8311, 0.5004, 0.0127], ["C", 0.001, 0.8348, 0.0138], ["C", 1.0, 0.3343, 0.0117], ["Si", 0.1663, 0.6667, 0.0515], ["Si", 0.3332, 0.0, 0.0512], ["Si", 0.1674, 0.1686, 0.0515], ["Si", 0.3333, 0.4999, 0.0511], ["Si", 0.4999, 0.8334, 0.0512], ["Si", 0.4999, 0.3338, 0.0513], ["Si", 0.6667, 0.667, 0.0517], ["Si", 0.8332, 0.0011, 0.0515], ["Si", 0.6668, 0.1666, 0.051], ["Si", 0.8327, 0.4997, 0.0514], ["Si", 0.0002, 0.8332, 0.0518], ["Si", 0.0, 0.3331, 0.0509], ["C", 0.1667, 0.5, 0.0644], ["C", 0.3333, 0.8333, 0.0644], ["C", 0.1667, 1.0, 0.0644], ["C", 0.3333, 0.3333, 0.0644], ["C", 0.5, 0.6667, 0.0644], ["C", 0.5, 0.1667, 0.0644], ["C", 0.6667, 0.5, 0.0644], ["C", 0.8333, 0.8333, 0.0644], ["C", 0.6667, 1.0, 0.0644], ["C", 0.8333, 0.3333, 0.0644], ["C", 0.0, 0.6667, 0.0644], ["C", 0.0, 0.1667, 0.0644], ["Si", 0.1667, 0.5, 0.1031], ["Si", 0.3333, 0.8333, 0.1031], ["Si", 0.1667, 1.0, 0.1031], ["Si", 0.3333, 0.3333, 0.1031], ["Si", 0.5, 0.6667, 0.1031], ["Si", 0.5, 0.1667, 0.1031], ["Si", 0.6667, 0.5, 0.1031], ["Si", 0.8333, 0.8333, 0.1031], ["Si", 0.6667, 1.0, 0.1031], ["Si", 0.8333, 0.3333, 0.1031], ["Si", 0.0, 0.6667, 0.1031], ["Si", 0.0, 0.1667, 0.1031], ["C", 0.1667, 0.6667, 0.1161], ["C", 0.3333, 0.0, 0.1161], ["C", 0.1667, 0.1667, 0.1161], ["C", 0.3333, 0.5, 0.1161], ["C", 0.5, 0.8333, 0.1161], ["C", 0.5, 0.3333, 0.1161], ["C", 0.6667, 0.6667, 0.1161], ["C", 0.8333, 0.0, 0.1161], ["C", 0.6667, 0.1667, 0.1161], ["C", 0.8333, 0.5, 0.1161], ["C", 0.0, 0.8333, 0.1161], ["C", 0.0, 0.3333, 0.1161], ["Si", 0.1667, 0.6667, 0.1547], ["Si", 0.3333, 0.0, 0.1547], ["Si", 0.1667, 0.1667, 0.1547], ["Si", 0.3333, 0.5, 0.1547], ["Si", 0.5, 0.8333, 0.1547], ["Si", 0.5, 0.3333, 0.1547], ["Si", 0.6667, 0.6667, 0.1547], ["Si", 0.8333, 0.0, 0.1547], ["Si", 0.6667, 0.1667, 0.1547], ["Si", 0.8333, 0.5, 0.1547], ["Si", 0.0, 0.8333, 0.1547], ["Si", 0.0, 0.3333, 0.1547], ["C", 1.0, 0.5, 0.1675], ["C", 0.1667, 0.8333, 0.1675], ["C", 0.0, 0.0, 0.1675], ["C", 0.1667, 0.3333, 0.1675], ["C", 0.3333, 0.6667, 0.1675], ["C", 0.3333, 0.1667, 0.1675], ["C", 0.5, 0.5, 0.1675], ["C", 0.6667, 0.8333, 0.1675], ["C", 0.5, 1.0, 0.1675], ["C", 0.6667, 0.3333, 0.1675], ["C", 0.8333, 0.6667, 0.1675], ["C", 0.8333, 0.1667, 0.1675], ["Si", 1.0, 0.5, 0.2063], ["Si", 0.1667, 0.8333, 0.2063], ["Si", 0.0, 0.0, 0.2063], ["Si", 0.1667, 0.3333, 0.2063], ["Si", 0.3333, 0.6667, 0.2063], ["Si", 0.3333, 0.1667, 0.2063], ["Si", 0.5, 0.5, 0.2063], ["Si", 0.6667, 0.8333, 0.2063], ["Si", 0.5, 1.0, 0.2063], ["Si", 0.6667, 0.3333, 0.2063], ["Si", 0.8333, 0.6667, 0.2063], ["Si", 0.8333, 0.1667, 0.2063], ["C", 0.1667, 0.6667, 0.2192], ["C", 0.3333, 0.0, 0.2192], ["C", 0.1667, 0.1667, 0.2192], ["C", 0.3333, 0.5, 0.2192], ["C", 0.5, 0.8333, 0.2192], ["C", 0.5, 0.3333, 0.2192], ["C", 0.6667, 0.6667, 0.2192], ["C", 0.8333, 0.0, 0.2192], ["C", 0.6667, 0.1667, 0.2192], ["C", 0.8333, 0.5, 0.2192], ["C", 0.0, 0.8333, 0.2192], ["C", 0.0, 0.3333, 0.2192], ["H", 0.1667, 0.6667, 0.2411], ["H", 0.3333, 0.0, 0.2411], ["H", 0.1667, 0.1667, 0.2411], ["H", 0.3333, 0.5, 0.2411], ["H", 0.5, 0.8333, 0.2411], ["H", 0.5, 0.3333, 0.2411], ["H", 0.6667, 0.6667, 0.2411], ["H", 0.8333, 0.0, 0.2411], ["H", 0.6667, 0.1667, 0.2411], ["H", 0.8333, 0.5, 0.2411], ["H", 0.0, 0.8333, 0.2411], ["H", 0.0, 0.3333, 0.2411], ["O", 0.7512, 0.9858, 0.7984], ["Mg", 0.211, 0.9925, 0.6654], ["Mg", 0.2172, 0.7371, 0.7664], ["O", 0.2237, 0.3253, 0.8127], ["Mg", 0.005, 0.1657, 0.6112], ["Ca", 0.0978, 0.4524, 0.7288], ["Mg", 0.3094, 0.0696, 0.7187], ["O", 0.106, 0.5693, 0.9108], ["Mg", 0.5246, 0.2223, 0.666], ["O", 0.0605, 0.8343, 0.646], ["O", 0.0069, 0.0072, 0.594], ["Mg", 0.1578, 0.4522, 0.8284], ["O", 0.223, 0.6388, 0.844], ["Mg", 0.579, 0.697, 0.8895], ["O", 0.8512, 0.672, 0.5972], ["O", 0.707, 0.547, 0.7393], ["Mg", 0.5018, 0.6994, 0.6124], ["Ca", 0.6595, 0.5201, 0.6937], ["Ca", 0.982, 0.1507, 0.8051], ["Mg", 0.1537, 0.9949, 0.95], ["O", 0.5101, 0.2263, 0.7071], ["O", 0.5177, 0.5165, 0.966], ["O", 0.9952, 0.5045, 0.9661], ["O", 0.3271, 0.1646, 0.9659], ["O", 0.7208, 0.6884, 0.6591], ["O", 0.3955, 0.0396, 0.6485], ["O", 0.8942, 0.0696, 0.6435], ["O", 0.321, 0.66, 0.9665], ["Mg", 0.3458, 0.0105, 0.61], ["Ca", 0.7008, 0.1607, 0.7092], ["Mg", 0.6045, 0.3832, 0.8932], ["Mg", 0.9252, 0.355, 0.7789], ["O", 0.2645, 0.8808, 0.6957], ["O", 0.0222, 0.5583, 0.7673], ["O", 0.0093, 0.5347, 0.6483], ["O", 0.833, 0.1715, 0.9641], ["O", 0.4602, 0.4803, 0.7701], ["Ca", 0.9095, 0.7994, 0.8898], ["O", 0.1995, 0.3391, 0.6503], ["O", 0.5931, 0.3945, 0.8531], ["O", 0.2493, 0.1418, 0.754], ["O", 0.5616, 0.9187, 0.6973], ["Mg", 0.688, 0.6274, 0.9386], ["O", 0.7225, 0.2578, 0.6615], ["Ca", 0.6576, 0.5147, 0.6252], ["O", 0.4884, 0.5113, 0.5975], ["Mg", 0.2978, 0.0317, 0.7794], ["Ca", 0.5419, 0.0283, 0.8867], ["Ca", 0.0681, 0.1493, 0.7284], ["O", 0.3098, 0.6646, 0.7408], ["Mg", 0.273, 0.0482, 0.8949], ["O", 0.0964, 0.9945, 0.9125], ["O", 0.6788, 0.8443, 0.5961], ["Mg", 0.2588, 0.7058, 0.8841], ["Mg", 0.9858, 0.6631, 0.9465], ["O", 0.5877, 0.0222, 0.8422], ["O", 0.4976, 0.9992, 0.9649], ["O", 0.4771, 0.1801, 0.7969], ["Mg", 0.6717, 0.8991, 0.8333], ["Mg", 0.4901, 0.16, 0.9495], ["O", 0.5309, 0.5092, 0.9079], ["Mg", 0.5896, 0.7558, 0.6767], ["O", 0.7615, 0.3071, 0.8895], ["O", 0.9452, 0.3507, 0.8186], ["Ca", 0.8773, 0.8586, 0.6289], ["O", 0.6651, 0.3506, 0.5955], ["Mg", 0.729, 0.6007, 0.8433], ["Ca", 0.5313, 0.3065, 0.752], ["Mg", 0.4187, 0.8938, 0.6682], ["Ca", 0.606, 0.0726, 0.7822], ["Mg", 0.2519, 0.329, 0.7702], ["O", 0.8374, 0.6752, 0.9674], ["O", 0.3315, 0.6654, 0.594], ["O", 0.1529, 0.8279, 0.9655], ["O", 0.8423, 0.178, 0.5946], ["O", 0.0408, 0.2723, 0.765], ["O", 0.655, 0.3255, 0.9656], ["Mg", 0.397, 0.8486, 0.7221], ["Ca", 0.7228, 0.2812, 0.8424], ["O", 0.0104, 0.0082, 0.9691], ["O", 0.194, 0.8425, 0.7973], ["O", 0.7528, 0.5788, 0.8047], ["O", 0.1823, 0.8396, 0.5939], ["O", 0.682, 0.8408, 0.9674], ["Mg", 0.0396, 0.1757, 0.6704], ["Ca", 0.1824, 0.5132, 0.6248], ["Mg", 0.9173, 0.3805, 0.6765], ["O", 0.4911, 0.5798, 0.698], ["O", 0.1692, 0.1078, 0.6904], ["O", 0.7466, 0.2803, 0.7558], ["Ca", 0.9934, 0.6356, 0.8147], ["O", 0.4606, 0.7886, 0.897], ["Mg", 0.4157, 0.5577, 0.7345], ["O", 0.5123, 0.0099, 0.5946], ["Ca", 0.8316, 0.3481, 0.6194], ["O", 0.4583, 0.1842, 0.9111], ["O", 0.9535, 0.2442, 0.6988], ["O", 0.3337, 0.1764, 0.5958], ["Ca", 0.0375, 0.6989, 0.6814], ["O", 0.3, 0.9123, 0.8757], ["O", 0.0138, 0.5171, 0.5943], ["Ca", 0.8215, 0.3397, 0.9374], ["Mg", 0.3337, 0.3258, 0.6207], ["Mg", 0.1605, 0.5161, 0.9463], ["O", 0.1749, 0.3523, 0.9637], ["Mg", 0.9281, 0.5211, 0.8883], ["Ca", 0.6697, 0.0151, 0.6263], ["Mg", 0.3352, 0.3807, 0.6834], ["O", 0.4885, 0.7883, 0.6458], ["O", 0.9162, 0.6367, 0.858], ["O", 0.4751, 0.3662, 0.6542], ["Ca", 0.3387, 0.8801, 0.8334], ["Ca", 0.8635, 0.0023, 0.94], ["Ca", 0.3612, 0.3599, 0.9376], ["Mg", 0.6694, 0.6096, 0.7735], ["Ca", 0.4589, 0.3634, 0.8163], ["O", 0.8394, 0.5829, 0.9166], ["Ca", 0.502, 0.8129, 0.9426], ["Mg", 0.0323, 0.6925, 0.6166], ["O", 0.7401, 0.8077, 0.9147], ["Mg", 0.853, 0.4972, 0.7433], ["O", 0.6889, 0.7545, 0.8543], ["O", 0.9223, 0.5012, 0.7067], ["O", 0.3895, 0.9657, 0.7516], ["O", 0.1719, 0.335, 0.595], ["O", 0.2531, 0.3714, 0.7233]]}, "structure_after_r2scan": {"lattice_angstrom": [[9.228, 5.328, 0.0], [-9.228, 5.328, 0.0], [0.0, 0.0, 48.821]], "sites_fractional": [["Si", 0.0029, 0.5027, 0.5608], ["Si", 0.1706, 0.8353, 0.5603], ["Si", 0.0029, 0.9988, 0.5613], ["Si", 0.1683, 0.3334, 0.5611], ["Si", 0.331, 0.667, 0.5607], ["Si", 0.3336, 0.1688, 0.5618], ["Si", 0.4969, 0.5005, 0.5623], ["Si", 0.6715, 0.8365, 0.5621], ["Si", 0.5054, 0.0016, 0.5614], ["Si", 0.6659, 0.3358, 0.562], ["Si", 0.8358, 0.6663, 0.5624], ["Si", 0.8347, 0.168, 0.5609], ["C", 0.1673, 0.668, 0.5476], ["C", 0.3375, 0.0035, 0.5487], ["C", 0.1679, 0.1671, 0.5484], ["C", 0.3333, 0.5004, 0.5484], ["C", 0.5025, 0.8334, 0.5488], ["C", 0.4996, 0.3358, 0.5492], ["C", 0.6676, 0.6665, 0.5501], ["C", 0.8356, 0.0012, 0.5486], ["C", 0.669, 0.1699, 0.5487], ["C", 0.8342, 0.5005, 0.5488], ["C", 0.0009, 0.8322, 0.5485], ["C", 0.002, 0.3348, 0.5487], ["Si", 0.1666, 0.6667, 0.5094], ["Si", 0.3342, 0.0009, 0.5099], ["Si", 0.1669, 0.1667, 0.5098], ["Si", 0.3334, 0.4997, 0.5098], ["Si", 0.5006, 0.8333, 0.51], ["Si", 0.4997, 0.3339, 0.5101], ["Si", 0.6666, 0.6663, 0.5104], ["Si", 0.8334, 1.0, 0.5099], ["Si", 0.6671, 0.1674, 0.5099], ["Si", 0.8334, 0.5001, 0.51], ["Si", 0.9998, 0.8327, 0.5099], ["Si", 0.0003, 0.3336, 0.5098], ["C", 0.1667, 0.5, 0.497], ["C", 0.3333, 0.8333, 0.497], ["C", 0.1667, 1.0, 0.497], ["C", 0.3333, 0.3333, 0.497], ["C", 0.5, 0.6667, 0.497], ["C", 0.5, 0.1667, 0.497], ["C", 0.6667, 0.5, 0.497], ["C", 0.8333, 0.8333, 0.497], ["C", 0.6667, 1.0, 0.497], ["C", 0.8333, 0.3333, 0.497], ["C", 0.0, 0.6667, 0.497], ["C", 0.0, 0.1667, 0.497], ["Si", 0.1667, 0.5, 0.4582], ["Si", 0.3333, 0.8333, 0.4582], ["Si", 0.1667, 1.0, 0.4582], ["Si", 0.3333, 0.3333, 0.4582], ["Si", 0.5, 0.6667, 0.4582], ["Si", 0.5, 0.1667, 0.4582], ["Si", 0.6667, 0.5, 0.4582], ["Si", 0.8333, 0.8333, 0.4582], ["Si", 0.6667, 1.0, 0.4582], ["Si", 0.8333, 0.3333, 0.4582], ["Si", 0.0, 0.6667, 0.4582], ["Si", 0.0, 0.1667, 0.4582], ["C", 0.1667, 0.6667, 0.4453], ["C", 0.3333, 0.0, 0.4453], ["C", 0.1667, 0.1667, 0.4453], ["C", 0.3333, 0.5, 0.4453], ["C", 0.5, 0.8333, 0.4453], ["C", 0.5, 0.3333, 0.4453], ["C", 0.6667, 0.6667, 0.4453], ["C", 0.8333, 0.0, 0.4453], ["C", 0.6667, 0.1667, 0.4453], ["C", 0.8333, 0.5, 0.4453], ["C", 0.0, 0.8333, 0.4453], ["C", 0.0, 0.3333, 0.4453], ["Si", 0.1667, 0.6667, 0.4066], ["Si", 0.3333, 0.0, 0.4066], ["Si", 0.1667, 0.1667, 0.4066], ["Si", 0.3333, 0.5, 0.4066], ["Si", 0.5, 0.8333, 0.4066], ["Si", 0.5, 0.3333, 0.4066], ["Si", 0.6667, 0.6667, 0.4066], ["Si", 0.8333, 0.0, 0.4066], ["Si", 0.6667, 0.1667, 0.4066], ["Si", 0.8333, 0.5, 0.4066], ["Si", 0.0, 0.8333, 0.4066], ["Si", 0.0, 0.3333, 0.4066], ["C", 1.0, 0.5, 0.3938], ["C", 0.1667, 0.8333, 0.3938], ["C", 0.0, 0.0, 0.3938], ["C", 0.1667, 0.3333, 0.3938], ["C", 0.3333, 0.6667, 0.3938], ["C", 0.3333, 0.1667, 0.3938], ["C", 0.5, 0.5, 0.3938], ["C", 0.6667, 0.8333, 0.3938], ["C", 0.5, 1.0, 0.3938], ["C", 0.6667, 0.3333, 0.3938], ["C", 0.8333, 0.6667, 0.3938], ["C", 0.8333, 0.1667, 0.3938], ["Si", 1.0, 0.5, 0.355], ["Si", 0.1667, 0.8333, 0.355], ["Si", 0.0, 0.0, 0.355], ["Si", 0.1667, 0.3333, 0.355], ["Si", 0.3333, 0.6667, 0.355], ["Si", 0.3333, 0.1667, 0.355], ["Si", 0.5, 0.5, 0.355], ["Si", 0.6667, 0.8333, 0.355], ["Si", 0.5, 1.0, 0.355], ["Si", 0.6667, 0.3333, 0.355], ["Si", 0.8333, 0.6667, 0.355], ["Si", 0.8333, 0.1667, 0.355], ["C", 0.1667, 0.6667, 0.3421], ["C", 0.3333, 0.0, 0.3421], ["C", 0.1667, 0.1667, 0.3421], ["C", 0.3333, 0.5, 0.3421], ["C", 0.5, 0.8333, 0.3421], ["C", 0.5, 0.3333, 0.3421], ["C", 0.6667, 0.6667, 0.3421], ["C", 0.8333, 0.0, 0.3421], ["C", 0.6667, 0.1667, 0.3421], ["C", 0.8333, 0.5, 0.3421], ["C", 0.0, 0.8333, 0.3421], ["C", 0.0, 0.3333, 0.3421], ["H", 0.1667, 0.6667, 0.3202], ["H", 0.3333, 0.0, 0.3202], ["H", 0.1667, 0.1667, 0.3202], ["H", 0.3333, 0.5, 0.3202], ["H", 0.5, 0.8333, 0.3202], ["H", 0.5, 0.3333, 0.3202], ["H", 0.6667, 0.6667, 0.3202], ["H", 0.8333, 0.0, 0.3202], ["H", 0.6667, 0.1667, 0.3202], ["H", 0.8333, 0.5, 0.3202], ["H", 0.0, 0.8333, 0.3202], ["H", 0.0, 0.3333, 0.3202], ["Si", 0.9956, 0.4976, 0.0006], ["Si", 0.163, 0.8298, 0.9998], ["Si", 0.9987, 0.9998, 0.0019], ["Si", 0.166, 0.3338, 0.9984], ["Si", 0.3281, 0.6618, 0.0001], ["Si", 0.3301, 0.1656, 0.0005], ["Si", 0.5021, 0.5038, 0.9995], ["Si", 0.6684, 0.8328, 0.0009], ["Si", 0.4987, 0.995, 0.9989], ["Si", 0.6625, 0.3306, 0.999], ["Si", 0.8305, 0.6681, 0.0009], ["Si", 0.8316, 0.1644, 0.998], ["C", 0.1632, 0.6645, 0.0129], ["C", 0.332, 0.998, 0.0119], ["C", 0.1666, 0.1687, 0.0129], ["C", 0.3323, 0.4982, 0.0125], ["C", 0.4972, 0.8299, 0.0124], ["C", 0.498, 0.3329, 0.0121], ["C", 0.6655, 0.6663, 0.0138], ["C", 0.8326, 0.0014, 0.0133], ["C", 0.6648, 0.1645, 0.0117], ["C", 0.8292, 0.4976, 0.0124], ["C", 0.9993, 0.8325, 0.0137], ["C", 0.9984, 0.3316, 0.0118], ["Si", 0.1659, 0.6664, 0.0516], ["Si", 0.3331, 0.9995, 0.0512], ["Si", 0.1671, 0.1679, 0.0516], ["Si", 0.3331, 0.4994, 0.0512], ["Si", 0.4994, 0.8327, 0.0513], ["Si", 0.4997, 0.3333, 0.0512], ["Si", 0.6663, 0.6665, 0.0519], ["Si", 0.8331, 0.0007, 0.0516], ["Si", 0.6665, 0.1661, 0.0509], ["Si", 0.8322, 0.4991, 0.0514], ["Si", 0.9999, 0.8329, 0.0518], ["Si", 0.9997, 0.3326, 0.051], ["C", 0.1667, 0.5, 0.0644], ["C", 0.3333, 0.8333, 0.0644], ["C", 0.1667, 1.0, 0.0644], ["C", 0.3333, 0.3333, 0.0644], ["C", 0.5, 0.6667, 0.0644], ["C", 0.5, 0.1667, 0.0644], ["C", 0.6667, 0.5, 0.0644], ["C", 0.8333, 0.8333, 0.0644], ["C", 0.6667, 1.0, 0.0644], ["C", 0.8333, 0.3333, 0.0644], ["C", 0.0, 0.6667, 0.0644], ["C", 0.0, 0.1667, 0.0644], ["Si", 0.1667, 0.5, 0.1031], ["Si", 0.3333, 0.8333, 0.1031], ["Si", 0.1667, 1.0, 0.1031], ["Si", 0.3333, 0.3333, 0.1031], ["Si", 0.5, 0.6667, 0.1031], ["Si", 0.5, 0.1667, 0.1031], ["Si", 0.6667, 0.5, 0.1031], ["Si", 0.8333, 0.8333, 0.1031], ["Si", 0.6667, 1.0, 0.1031], ["Si", 0.8333, 0.3333, 0.1031], ["Si", 0.0, 0.6667, 0.1031], ["Si", 0.0, 0.1667, 0.1031], ["C", 0.1667, 0.6667, 0.1161], ["C", 0.3333, 0.0, 0.1161], ["C", 0.1667, 0.1667, 0.1161], ["C", 0.3333, 0.5, 0.1161], ["C", 0.5, 0.8333, 0.1161], ["C", 0.5, 0.3333, 0.1161], ["C", 0.6667, 0.6667, 0.1161], ["C", 0.8333, 0.0, 0.1161], ["C", 0.6667, 0.1667, 0.1161], ["C", 0.8333, 0.5, 0.1161], ["C", 0.0, 0.8333, 0.1161], ["C", 0.0, 0.3333, 0.1161], ["Si", 0.1667, 0.6667, 0.1547], ["Si", 0.3333, 0.0, 0.1547], ["Si", 0.1667, 0.1667, 0.1547], ["Si", 0.3333, 0.5, 0.1547], ["Si", 0.5, 0.8333, 0.1547], ["Si", 0.5, 0.3333, 0.1547], ["Si", 0.6667, 0.6667, 0.1547], ["Si", 0.8333, 0.0, 0.1547], ["Si", 0.6667, 0.1667, 0.1547], ["Si", 0.8333, 0.5, 0.1547], ["Si", 0.0, 0.8333, 0.1547], ["Si", 0.0, 0.3333, 0.1547], ["C", 1.0, 0.5, 0.1675], ["C", 0.1667, 0.8333, 0.1675], ["C", 0.0, 0.0, 0.1675], ["C", 0.1667, 0.3333, 0.1675], ["C", 0.3333, 0.6667, 0.1675], ["C", 0.3333, 0.1667, 0.1675], ["C", 0.5, 0.5, 0.1675], ["C", 0.6667, 0.8333, 0.1675], ["C", 0.5, 1.0, 0.1675], ["C", 0.6667, 0.3333, 0.1675], ["C", 0.8333, 0.6667, 0.1675], ["C", 0.8333, 0.1667, 0.1675], ["Si", 1.0, 0.5, 0.2063], ["Si", 0.1667, 0.8333, 0.2063], ["Si", 0.0, 0.0, 0.2063], ["Si", 0.1667, 0.3333, 0.2063], ["Si", 0.3333, 0.6667, 0.2063], ["Si", 0.3333, 0.1667, 0.2063], ["Si", 0.5, 0.5, 0.2063], ["Si", 0.6667, 0.8333, 0.2063], ["Si", 0.5, 1.0, 0.2063], ["Si", 0.6667, 0.3333, 0.2063], ["Si", 0.8333, 0.6667, 0.2063], ["Si", 0.8333, 0.1667, 0.2063], ["C", 0.1667, 0.6667, 0.2192], ["C", 0.3333, 0.0, 0.2192], ["C", 0.1667, 0.1667, 0.2192], ["C", 0.3333, 0.5, 0.2192], ["C", 0.5, 0.8333, 0.2192], ["C", 0.5, 0.3333, 0.2192], ["C", 0.6667, 0.6667, 0.2192], ["C", 0.8333, 0.0, 0.2192], ["C", 0.6667, 0.1667, 0.2192], ["C", 0.8333, 0.5, 0.2192], ["C", 0.0, 0.8333, 0.2192], ["C", 0.0, 0.3333, 0.2192], ["H", 0.1667, 0.6667, 0.2411], ["H", 0.3333, 0.0, 0.2411], ["H", 0.1667, 0.1667, 0.2411], ["H", 0.3333, 0.5, 0.2411], ["H", 0.5, 0.8333, 0.2411], ["H", 0.5, 0.3333, 0.2411], ["H", 0.6667, 0.6667, 0.2411], ["H", 0.8333, 0.0, 0.2411], ["H", 0.6667, 0.1667, 0.2411], ["H", 0.8333, 0.5, 0.2411], ["H", 0.0, 0.8333, 0.2411], ["H", 0.0, 0.3333, 0.2411], ["O", 0.7265, 0.941, 0.7979], ["Mg", 0.1892, 0.9527, 0.6647], ["Mg", 0.1951, 0.6955, 0.7661], ["O", 0.1976, 0.2757, 0.8126], ["Mg", 0.0016, 0.1559, 0.6116], ["Ca", 0.0761, 0.4096, 0.7284], ["Mg", 0.2871, 0.0275, 0.7178], ["O", 0.0918, 0.5189, 0.909], ["Mg", 0.5102, 0.1938, 0.6657], ["O", 0.0362, 0.7938, 0.6463], ["O", 0.0048, 0.9985, 0.5944], ["Mg", 0.1361, 0.4074, 0.8282], ["O", 0.2077, 0.5967, 0.843], ["Mg", 0.5653, 0.6649, 0.8903], ["O", 0.8422, 0.664, 0.5965], ["O", 0.6862, 0.5111, 0.7394], ["Mg", 0.4953, 0.6897, 0.611], ["Ca", 0.6458, 0.4972, 0.6928], ["Ca", 0.9565, 0.1052, 0.8042], ["Mg", 0.1492, 0.989, 0.9501], ["O", 0.4888, 0.1825, 0.7071], ["O", 0.5129, 0.5131, 0.966], ["O", 0.9924, 0.4996, 0.9663], ["O", 0.325, 0.1588, 0.9657], ["O", 0.7088, 0.6699, 0.6597], ["O", 0.3769, 0.0112, 0.6486], ["O", 0.886, 0.0517, 0.6434], ["O", 0.3131, 0.6515, 0.9666], ["Mg", 0.3454, 0.0039, 0.6093], ["Ca", 0.6803, 0.1231, 0.709], ["Mg", 0.5778, 0.3374, 0.8924], ["Mg", 0.9032, 0.313, 0.7785], ["O", 0.2447, 0.8398, 0.6951], ["O", 0.0003, 0.516, 0.7669], ["O", 0.0003, 0.4903, 0.6504], ["O", 0.8323, 0.1641, 0.9642], ["O", 0.4364, 0.4359, 0.7705], ["Ca", 0.893, 0.7689, 0.8904], ["O", 0.1907, 0.3122, 0.6504], ["O", 0.5679, 0.351, 0.8523], ["O", 0.2236, 0.0961, 0.7535], ["O", 0.5433, 0.8839, 0.6979], ["Mg", 0.6827, 0.6047, 0.939], ["O", 0.7031, 0.2151, 0.6606], ["Ca", 0.6495, 0.502, 0.6243], ["O", 0.4829, 0.5026, 0.5974], ["Mg", 0.2732, 0.9868, 0.7788], ["Ca", 0.5186, 0.9855, 0.8871], ["Ca", 0.0457, 0.1066, 0.7276], ["O", 0.2879, 0.6215, 0.7412], ["Mg", 0.2542, 0.0075, 0.8951], ["O", 0.0809, 0.966, 0.9123], ["O", 0.6747, 0.8368, 0.5963], ["Mg", 0.242, 0.6612, 0.8838], ["Mg", 0.9813, 0.66, 0.9487], ["O", 0.567, 0.9838, 0.8422], ["O", 0.4952, 0.9882, 0.9649], ["O", 0.4515, 0.137, 0.7958], ["Mg", 0.6477, 0.8576, 0.8332], ["Mg", 0.4855, 0.1467, 0.9496], ["O", 0.5268, 0.4778, 0.9077], ["Mg", 0.5708, 0.7261, 0.6765], ["O", 0.7445, 0.2831, 0.8898], ["O", 0.9236, 0.3066, 0.8183], ["Ca", 0.8661, 0.8425, 0.628], ["O", 0.6639, 0.345, 0.5954], ["Mg", 0.7062, 0.5594, 0.8436], ["Ca", 0.5091, 0.265, 0.7513], ["Mg", 0.4048, 0.8672, 0.6679], ["Ca", 0.5819, 0.0313, 0.7822], ["Mg", 0.2282, 0.2823, 0.7698], ["O", 0.8316, 0.6717, 0.9677], ["O", 0.3243, 0.659, 0.5939], ["O", 0.1516, 0.8246, 0.9657], ["O", 0.8403, 0.17, 0.5949], ["O", 0.0179, 0.2285, 0.7646], ["O", 0.6507, 0.3194, 0.9649], ["Mg", 0.375, 0.8049, 0.7217], ["Ca", 0.7069, 0.2465, 0.8437], ["O", 0.0081, 0.0058, 0.969], ["O", 0.1701, 0.799, 0.7973], ["O", 0.7311, 0.5341, 0.8048], ["O", 0.1799, 0.8378, 0.5936], ["O", 0.677, 0.8356, 0.968], ["Mg", 0.0307, 0.147, 0.6704], ["Ca", 0.18, 0.5017, 0.6248], ["Mg", 0.8963, 0.3348, 0.6764], ["O", 0.4742, 0.5508, 0.6985], ["O", 0.1472, 0.065, 0.6903], ["O", 0.7234, 0.2389, 0.756], ["Ca", 0.9705, 0.5932, 0.8146], ["O", 0.4421, 0.7504, 0.8974], ["Mg", 0.3946, 0.5165, 0.7349], ["O", 0.5121, 0.0047, 0.5948], ["Ca", 0.8265, 0.3356, 0.6192], ["O", 0.4412, 0.1419, 0.9103], ["O", 0.9355, 0.2039, 0.6994], ["O", 0.3337, 0.1695, 0.5958], ["Ca", 0.0215, 0.6552, 0.6805], ["O", 0.2764, 0.8684, 0.8756], ["O", 0.0091, 0.5104, 0.5947], ["Ca", 0.8222, 0.33, 0.9382], ["Mg", 0.3268, 0.3125, 0.62], ["Mg", 0.1533, 0.5017, 0.9468], ["O", 0.1722, 0.3442, 0.9643], ["Mg", 0.9147, 0.493, 0.8888], ["Ca", 0.6643, 0.0042, 0.6264], ["Mg", 0.3249, 0.3546, 0.6829], ["O", 0.4721, 0.7605, 0.6458], ["O", 0.8952, 0.5979, 0.8575], ["O", 0.4726, 0.3478, 0.6551], ["Ca", 0.3162, 0.8373, 0.8334], ["Ca", 0.8516, 0.9841, 0.9407], ["Ca", 0.3541, 0.3509, 0.9395], ["Mg", 0.6452, 0.5647, 0.7741], ["Ca", 0.4331, 0.3153, 0.8162], ["O", 0.8491, 0.5756, 0.9175], ["Ca", 0.4964, 0.7963, 0.9434], ["Mg", 0.0247, 0.686, 0.6132], ["O", 0.7255, 0.7836, 0.9148], ["Mg", 0.83, 0.4568, 0.743], ["O", 0.67, 0.7168, 0.8543], ["O", 0.8976, 0.4571, 0.7066], ["O", 0.3639, 0.9181, 0.7517], ["O", 0.1685, 0.3271, 0.5953], ["O", 0.2345, 0.3308, 0.723]]}, "definitions": "The barrier for holes is the channel's valence edge less the insulator's, and that for electrons is the insulator's conduction edge less the channel's. By our own rule, the glass's valence edge passes over one filled level for every 20 anions, which in oxides usually puts it 0.2 to 0.7 eV under the highest, and with nitrogen can put it further. Its conduction edge passes over up to as many empty levels that are spread over fewer than ten atoms.", "run_times": ["r²SCAN and HSE06 on the channel's crystal (8 atoms): 8 s on 16 vCPUs (Intel Xeon).", "melt, quench and vibrations of the glass with PET-MAD, 6 runs (120 atoms): 1,305 to 1,945 s each on 4 vCPUs (AMD EPYC, Intel Xeon).", "r²SCAN relaxation of the glass in the DFT code, 6 runs (120 atoms): 197 to 710 s each on 16 vCPUs (Intel Xeon).", "levels of the glass in the DFT code, once with HSE06 and twice with dielectric-dependent PBE0, 6 runs (120 atoms): 541 to 1,906 s each on 16 vCPUs (Intel Xeon).", "melt and quench of the insulator on the channel with PET-MAD, 10 runs (294 atoms): 985 to 1,802 s each on 16 vCPUs (AMD EPYC, Intel Xeon).", "r²SCAN relaxation of the stack in the DFT code, 10 runs (390 atoms): 245 to 599 s each on 16 vCPUs (Intel Xeon)."]}